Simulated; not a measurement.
{"formula": "CoU2S5", "space_group": "C2/c", "property": "phonon spectrum", "method": {"name": "harmonic phonons by finite displacements in r²SCAN", "program": "The DFT code for the forces and phonopy 4.13 for the interpolation, with our own scripts for the force constants and sums", "known_error": "In our tests on crystals that r²SCAN makes magnetic metals, the highest optical frequency at Γ, without any longitudinal shift, was typically 4% from the measured one and at worst 19% (12 crystals), but it gave a stable ferromagnet (hcp Co) a large imaginary mode in two programs."}, "notes": ["The force constants are from frozen waves at 6 distinct wavevectors, on a superlattice that is at least 12 Å across.", "The electrons are smeared by 0.15 eV, which weakens any anomaly that comes from the Fermi surface.", "The sums over the modes are given whether or not the crystal survives to each temperature, and leave out anharmonicity, thermal expansion, the electrons' part and the spins' part.", "The k-points can move a metal's low modes far: in our tests a denser mesh raised one by half in one metal, and made a large imaginary one real in another.", "An instability that the Fermi surface causes between the calculated wavevectors could be missed, as could a weak one to a uniform strain.", "The Debye temperature is that of a Debye spectrum with the same mean frequency, and can lie far from the usual one, which rests on the sound waves.", "The dispersion's lines are in the reciprocal axes of the conventional cell, and run from Γ up to the wave that doubles the primitive cell. A point with * is interpolated, which is least sure for the lowest branches, and can make a real mode imaginary.", "Wavevectors q are in the reciprocal axes of the conventional cell.", "The vibrations are calculated without spin–orbit coupling, which can shift them with such heavy atoms.", "The remaining notes are on the crystal's structure and ground state.", "A partly filled 5f shell has several states in r²SCAN, and a calculation can end in one that is up to 0.1 eV per atom above the lowest, with another gap and another ranking of the magnetic orders.", "The ground state's moments on uranium are the spins alone, without the orbital moments that spin–orbit coupling brings. The real moments on uranium, and their order, may be quite different, or they may vanish.", "r²SCAN puts the filled 5f levels of uranium too high and the empty ones too low, which can close a gap, and then makes its magnetic order unreliable.", "r²SCAN can give a metal moments that are too large, or that the real one lacks, and can choose the wrong order."], "caution": "Some of these results are doubtful; see the notes after them.", "structure": {"cell": {"a": 14.76, "b": 6.123, "c": 7.058, "beta": 97.91}, "sites": [["Co", "4c", 0.25, 0.25, 0], ["U", "8f", 0.1087, 0.2091, 0.5832], ["S", "4e", 0, 0.0887, 0.25], ["S", "8f", 0.0966, 0.3781, 0.9277], ["S", "8f", 0.2218, 0.0689, 0.3192]], "relaxed_in": "r²SCAN", "starting_structure": "a calculated one from the Materials Project"}, "values": {"has_imaginary_modes": false, "highest_frequency_cm-1": 336, "optical_frequencies_at_gamma_cm-1": [46, 62, 70, 77, 80, 82, 85, 91, 95, 99, 110, 117, 119, 133, 136, 166, 168, 169, 172, 174, 180, 201, 212, 216, 219, 224, 228, 232, 237, 244, 248, 250, 255, 267, 267, 277, 278, 284, 290, 296, 302, 306, 311, 322, 330], "frequencies_at_zone_boundary_cm-1": {"q = (1, 0, 0)": [34, 49, 51, 58, 58, 68, 70, 76, 77, 84, 98, 98, 101, 106, 111, 130, 131, 139, 143, 164, 169, 174, 177, 180, 184, 218, 220, 224, 228, 230, 233, 239, 242, 248, 252, 256, 265, 273, 276, 278, 280, 284, 299, 310, 311, 312, 320, 326], "q = (1/2, 1/2, 0)": [41, 46, 48, 52, 61, 68, 75, 81, 83, 88, 88, 92, 104, 107, 111, 121, 124, 128, 166, 166, 169, 174, 188, 188, 201, 202, 218, 224, 227, 231, 238, 240, 241, 249, 258, 263, 263, 268, 270, 277, 281, 288, 301, 305, 305, 312, 324, 335], "q = (1/2, 1/2, 1/2)": [42, 44, 54, 57, 62, 65, 71, 74, 81, 84, 86, 92, 100, 114, 120, 123, 128, 131, 149, 170, 173, 174, 180, 182, 196, 203, 221, 222, 227, 230, 234, 244, 249, 251, 257, 257, 260, 270, 270, 275, 278, 286, 296, 304, 315, 315, 322, 330], "q = (1, 0, 1/2)": [46, 46, 59, 59, 64, 64, 77, 77, 84, 84, 92, 92, 111, 111, 115, 115, 126, 126, 162, 162, 167, 167, 177, 177, 210, 210, 220, 220, 230, 230, 238, 238, 248, 248, 258, 258, 265, 265, 273, 273, 287, 287, 304, 304, 317, 317, 321, 321], "q = (0, 0, 1/2)": [51, 51, 56, 56, 70, 70, 79, 79, 83, 83, 91, 91, 99, 99, 112, 112, 128, 128, 158, 158, 174, 174, 182, 182, 210, 210, 216, 216, 229, 229, 240, 240, 248, 248, 255, 255, 274, 274, 278, 278, 286, 286, 298, 298, 306, 306, 330, 330]}, "dispersion_cm-1": {"(ζ, 0, 0)": {"ζ = 0": [0, 0, 0, 46, 62, 70, 77, 80, 82, 85, 91, 95, 99, 110, 117, 119, 133, 136, 166, 168, 169, 172, 174, 180, 201, 212, 216, 219, 224, 228, 232, 237, 244, 248, 250, 255, 267, 267, 277, 278, 284, 290, 296, 302, 306, 311, 322, 330], "ζ = 1/2*": [24, 30, 45, 47, 59, 68, 71, 79, 82, 86, 95, 95, 100, 106, 114, 120, 133, 136, 164, 168, 168, 172, 177, 179, 183, 215, 217, 226, 228, 228, 234, 236, 243, 249, 253, 257, 258, 272, 275, 277, 284, 286, 298, 308, 308, 311, 321, 328], "ζ = 1": [34, 49, 51, 58, 58, 68, 70, 76, 77, 84, 98, 98, 101, 106, 111, 130, 131, 139, 143, 164, 169, 174, 177, 180, 184, 218, 220, 224, 228, 230, 233, 239, 242, 248, 252, 256, 265, 273, 276, 278, 280, 284, 299, 310, 311, 312, 320, 326]}, "(0, ζ, 0)": {"ζ = 0": [0, 0, 0, 46, 62, 70, 77, 80, 82, 85, 91, 95, 99, 110, 117, 119, 133, 136, 166, 168, 169, 172, 174, 180, 201, 212, 216, 219, 224, 228, 232, 237, 244, 248, 250, 255, 267, 267, 277, 278, 284, 290, 296, 302, 306, 311, 322, 330], "ζ = 1/2*": [43, 44, 46, 51, 63, 71, 76, 77, 84, 84, 89, 93, 103, 110, 111, 120, 121, 131, 161, 166, 169, 180, 188, 188, 197, 207, 218, 220, 229, 230, 238, 239, 241, 250, 252, 266, 266, 271, 273, 275, 278, 289, 301, 305, 306, 314, 320, 336], "ζ = 1": [34, 49, 51, 58, 58, 68, 70, 76, 77, 84, 98, 98, 101, 106, 111, 130, 131, 139, 143, 164, 169, 174, 177, 180, 184, 218, 220, 224, 228, 230, 233, 239, 242, 248, 252, 256, 265, 273, 276, 278, 280, 284, 299, 310, 311, 312, 320, 326]}, "(0, 0, ζ)": {"ζ = 0": [0, 0, 0, 46, 62, 70, 77, 80, 82, 85, 91, 95, 99, 110, 117, 119, 133, 136, 166, 168, 169, 172, 174, 180, 201, 212, 216, 219, 224, 228, 232, 237, 244, 248, 250, 255, 267, 267, 277, 278, 284, 290, 296, 302, 306, 311, 322, 330], "ζ = 1/4*": [31, 31, 48, 50, 66, 72, 74, 78, 82, 85, 92, 93, 101, 103, 115, 117, 131, 131, 161, 163, 172, 173, 176, 192, 196, 214, 215, 220, 223, 232, 235, 238, 241, 249, 255, 260, 263, 272, 277, 278, 284, 292, 293, 301, 304, 311, 326, 331], "ζ = 1/2": [51, 51, 56, 56, 70, 70, 79, 79, 83, 83, 91, 91, 99, 99, 112, 112, 128, 128, 158, 158, 174, 174, 182, 182, 210, 210, 216, 216, 229, 229, 240, 240, 248, 248, 255, 255, 274, 274, 278, 278, 286, 286, 298, 298, 306, 306, 330, 330]}}, "density_of_states": {"bin_width_cm-1": 20, "percent_of_modes": [0, 1, 7, 9, 8, 7, 5, 1, 9, 4, 5, 9, 9, 9, 6, 7, 4]}, "mean_frequency_cm-1": 185, "mean_frequency_by_element_cm-1": {"Co": 147, "U": 89, "S": 231}, "debye_temperature_of_the_mean_frequency_K": 354, "widest_gap_cm-1": 0, "zero_point_energy_meV_per_atom": 34.4, "vibrational_free_energy_meV_per_atom": {"50 K": 34, "100 K": 30, "200 K": 11, "298 K": -18, "600 K": -149, "1000 K": -382}, "vibrational_entropy_J_per_K_mol_atoms": {"50 K": 4.0, "100 K": 11.2, "200 K": 23.8, "298 K": 32.6, "600 K": 49.4, "1000 K": 61.9}, "isochoric_heat_capacity_J_per_K_mol_atoms": {"50 K": 6.9, "100 K": 14.5, "200 K": 21.1, "298 K": 23.1, "600 K": 24.5, "1000 K": 24.8}, "isochoric_specific_heat_at_298_K_J_per_g_K": 0.265, "mean_on_site_force_constant_N_per_m": {"Co": 95, "U": 144, "S": 109}, "rms_displacement_along_one_axis_at_298_K_Å": {"Co": 0.112, "U": 0.086, "S": 0.093}, "rms_displacement_along_one_axis_at_0_K_Å": {"Co": 0.05, "U": 0.032, "S": 0.052}, "rms_displacement_by_axis_at_298_K_Å": {"Co": {"a": 0.106, "b": 0.106, "c": 0.129}, "U": {"a": 0.088, "b": 0.093, "c": 0.076}, "S": {"a": 0.092, "b": 0.095, "c": 0.092}}}, "ground_state": {"method": "r²SCAN", "program": "dft", "energy_above_hull_meV_per_atom": 31, "magnetic_order": "ferromagnetic"}, "notes_on_the_results": {"notes": ["The zone's boundary is listed only where a wave doubles the cell. The softest mode there has 77% of its kinetic energy on U, 12% on S and 11% on Co.", "The spectrum has no gap wider than 6 cm⁻¹.", "It's calculated as a metal, without LO–TO splitting, so if the real crystal has a gap, the top of each band of modes may be too low.", "The forces are those of its calculated ferromagnetic order at 0 K.", "The remaining notes are on the crystal's structure and ground state.", "The ground state's bands, in r²SCAN, touch or overlap only slightly, and that functional can close a real gap.", "Spin–orbit coupling takes the ground state's density of states at the Fermi level from 0.17 to 0.25 per eV per atom."]}, "run_times": {"this_property": ["r²SCAN single point, 118 runs (spin-polarised): from 4.6 min (16 atoms, 128 k-points) to 18 min (32 atoms, 64 k-points) on 16 vCPUs, summing to 22 h.", "phonopy, phonon spectrum and thermal properties from given force constants (16 atoms): 2 s on 4 vCPUs (Intel Xeon).", "phonopy, phonon density of states from given force constants (16 atoms): 1 s on 4 vCPUs (Intel Xeon).", "phonopy, phonon dispersion from given force constants (16 atoms): 1 s on 4 vCPUs (Intel Xeon).", "Together these used 359 vCPU-hours."]}}